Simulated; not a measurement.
{"formula": "LaAg2Au2", "space_group": "I4/mmm", "property": "electric field gradients and quadrupole couplings", "method": {"name": "r²SCAN", "program": "dft", "known_error": "These runs use's own PAW data, which differ from the ground state's."}, "notes": ["The gradients are for atoms at rest. Vzz is the tensor's principal value of largest size. A coupling is the size of eQVzz/h, for the isotope's tabulated quadrupole moment Q (Stone, IAEA, INDC(NDS)-0833, 2021).", "Spin–orbit coupling is left out, which can move the gradients at and beside Au. In our tests it moved some heavy elements' by next to nothing, and Bi's in Bi₂Se₃ by over half."], "caution": "Some of these results are doubtful; see the notes after them.", "structure": {"cell": {"a": 4.074, "c": 13.339}, "sites": [["La", "2a", 0, 0, 0], ["Ag", "4d", 0, 0.5, 0.25], ["Au", "4e", 0, 0, 0.3961]], "relaxed_in": "r²SCAN", "starting_structure": "a calculated one from the Alexandria database"}, "values": {"sites": {"La": {"Vzz_1e21_V_per_m2": 5.26, "asymmetry": 0.0, "isotope": "139La", "quadrupole_coupling_size_MHz": 26.2, "highest_NQR_line_MHz": 5.62}, "Ag": {"Vzz_1e21_V_per_m2": -0.75, "asymmetry": 0.0}, "Au": {"Vzz_1e21_V_per_m2": -28.6, "asymmetry": 0.0, "Vzz_axis": "along c (towards a neighbouring Au)", "isotope": "197Au", "quadrupole_coupling_size_MHz": 378, "highest_NQR_line_MHz": 189}}}, "ground_state": {"method": "r²SCAN", "program": "dft", "energy_above_hull_meV_per_atom": 47, "magnetic_order": "none"}, "notes_on_the_results": {"notes": ["By Löwdin's projections in the DFT code, Au's d orbitals hold 9.67 electrons, and dxy + dx²−y² − (dxz + dyz)/2 − dz² is −0.01, with z along the axis of Vzz. These counts move charge from anions to cations, so they compare only between sites with like neighbours, and to about 0.03 electron. A positive imbalance makes Vzz more positive, but uneven p orbitals, which aren't counted, often outweigh it.", "The gradient at Au is less sure than the known error says. Those of linear gold(I) were 11 to 38% too small, and those of square-planar gold(III) up to 1.9 mm/s off, most of all where the measured one is near zero.", "At La and Ag, a coarser mesh of k-points may change the gradient by up to a quarter, or by 0.04 × 10²¹ V/m² where it is small."]}, "run_times": {"this_property": ["r²SCAN single point with electric field gradients (5 atoms, 3,888 k-points): 69 s on 4 vCPUs (Intel Xeon).", "r²SCAN single point with electric field gradients on a coarser k-mesh as a check (5 atoms, 1,728 k-points): 18 s on 4 vCPUs (Intel Xeon).", "r²SCAN single point (5 atoms, 800 k-points): 12 s on 4 vCPUs (AMD EPYC).", "Together these used 6.6 vCPU-minutes."]}}